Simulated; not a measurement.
{"formula": "W5Mo4Cr", "space_group": "P4/mmm", "property": "Bader charges", "method": {"name": "r²SCAN, with Bader's analysis of the density", "program": "our DFT code", "known_error": "In our tests on over 100 crystals, our DFT code's and VASP's mean charges of an element differed by 0.01 e in the median, and by about 0.3 e at most, in perchlorates, where our DFT code's match a calculation with all the electrons."}, "notes": ["Sites are numbered by element in the order of the structure's list, and are given only where an element's atoms differ by 0.05 e or more.", "A Bader charge is not an oxidation state: in a salt it's usually smaller, and in an alloy it also counts how the atoms share the space.", "Our own script averages the atoms' charges, and gives any maximum of the density on a bond between two like atoms of a non-metal or metalloid to those atoms.", "Electrons between the atoms, as in an electride, count as an atom's unless the density has a maximum there.", "The values leave out spin–orbit coupling.", "The remaining notes are on the crystal's structure and ground state.", "r²SCAN puts the magnetic metals Cr, Fe and Co too low in energy beside many of their compounds, so one that has been made can seem unstable, most of all where that element is among its competing phases."], "structure": {"cell": {"a": 3.133, "c": 15.649}, "sites": [["W", "1a", 0, 0, 0], ["W", "2g", 0, 0, 0.203], ["W", "2g", 0, 0, 0.4055], ["Mo", "2h", 0.5, 0.5, 0.1016], ["Mo", "2h", 0.5, 0.5, 0.3044], ["Cr", "1d", 0.5, 0.5, 0.5]], "relaxed_in": "r²SCAN", "starting_structure": "a calculated one from the Alexandria database"}, "values": {"mean_charges_e": {"W": -0.09, "Mo": 0.05, "Cr": 0.28}, "charges_of_unlike_sites_e": {"W1": -0.06, "W2": -0.05, "W3": -0.15}, "mean_basin_volumes_Å3": {"W": 16.6, "Mo": 14.9, "Cr": 11.3}}, "ground_state": {"method": "r²SCAN", "program": "our DFT code", "energy_above_hull_meV_per_atom": 50, "magnetic_order": "none"}, "run_times": {"this_property": ["Our DFT code, r²SCAN single point with Bader charges (10 atoms, 576 k-points): 55 s on 4 vCPUs (AMD EPYC)."]}}